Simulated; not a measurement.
{"formula": "Hf3NbGa2", "space_group": "Cmmm", "property": "optical response and colour of a metal", "method": {"name": "r²SCAN", "program": "dft", "known_error": "In our tests on 21 metals, its reflectance near 633 nm missed the measured one by 4 percentage points in the median, but by 19 to 28 in copper, TiN and AuAl₂, and in an earlier test by 38 in VN."}, "notes": ["The spectrum is that of independent particles, without local fields or spin–orbit coupling. The free electrons' damping isn't calculated, but taken as 0.1 eV. The transitions between bands are smeared by 0.1 eV, and their lifetimes, which would smooth peaks and dips, are left out.", "A reflectance is a flat surface's at normal incidence, and the colour is that of its mirror reflection in daylight. They and ε are means over polarisations. The film is free-standing and has that mean ε, and the sunlight is AM1.5G. The sphere is far smaller than the wavelength, and a value for a range is a mean over photon energy.", "The lowest plasmon is taken as the first energy at which ε₁ rises through zero with an ε₂ under 2, or under 5 if that zero is sharp. The strongest peak of energy loss can lie far higher. Over 8 eV ε₁ often grazes zero, so the plasmon can be many eV wide, and another zero could have counted. Its energy hasn't been tested against measurement."], "values": {"unscreened_plasma_energy_of_free_electrons_eV": 3.43, "least_unscreened_plasma_energy_over_polarisations_eV": 2.9, "polarisation_of_plasmon_and_onset": "along c", "lowest_plasmon_eV": 17.3, "interband_onset_eV": null, "reflectance_percent": {"450 nm": 54, "550 nm": 51, "633 nm": 52, "650 nm": 52}, "permittivity_at_633_nm": {"ε1": 5.1, "ε2": 22}, "interband_ε2": {"0.5 eV": 37, "0.75 eV": 34, "1 eV": 45, "1.25 eV": 34, "1.5 eV": 25, "2 eV": 22, "3 eV": 16, "5 eV": 11}, "colour_CIELAB": {"L*": 77, "a*": 1, "b*": -1, "C*": 2}, "sunlight_absorbed_by_an_opaque_piece_percent": 44, "daylight_through_a_10_nm_film_percent": 21, "width_of_hyperbolic_range_eV": 0.0, "absorption_of_a_small_sphere_in_water_um2_per_um3": {"400 to 700 nm": 12, "700 to 1350 nm": 4.8}, "mean_interband_ε2_from_800_to_2500_nm": 35}, "structure": {"cell": {"a": 4.413, "b": 13.885, "c": 3.668}, "sites": [["Hf", "2a", 0, 0, 0], ["Hf", "4i", 0, 0.3289, 0], ["Nb", "2c", 0.5, 0, 0.5], ["Ga", "4j", 0, 0.1545, 0.5]], "relaxed_in": "r²SCAN", "starting_structure": "a calculated one from the Alexandria database"}, "ground_state": {"method": "r²SCAN", "program": "dft", "energy_above_hull_meV_per_atom": 79, "magnetic_order": "none"}, "notes_on_the_results": {"notes": ["The free electrons' plasma energy is 3.43 eV (3.4 along a, 2.9 along b and 3.9 along c). The plasmon is given for light polarised along c, where the crystal conducts best. That polarisation's ε₁ first rises through zero at 0.83 eV, but with an ε₂ of 32 that is too damped to count as a plasmon. The lowest zero that is sharp, or has little loss, is the plasmon at 17.30 eV.", "Up to 8 eV, the mean ε₂ of the transitions between bands has a local peak of 45 at 1.0 eV. For light polarised along c, the ε₂ of the transitions between bands is already over 1 at 0.3 eV, the lowest energy that is looked at, so no onset is given. A clear window, in which it stays under 1 just above the plasmon, is looked for only where the plasmon lies under 5 eV.", "At 633 nm, depending on the polarisation, it reflects 54% along a, 47% along b and 56% along c, a contrast of 8 points by the unrounded values.", "The absorption of a small sphere of it in water has no strong, clear peak between 0.5 and 5 eV, but rises to 50 μm² per μm³ by 5 eV. The sphere's plasmon needs ε₁ near −3.5 and a small ε₂.", "From 3.28 eV to 4.20 eV, ε₁ is negative for one polarisation and positive for another, and that is the widest of several such stretches. But to count as hyperbolic it has to be larger in size than ε₂ in both, and no such range is 0.05 eV wide. Within that stretch it comes nearest at 3.84 eV, where ε is 2.1 + 17i along a, −1.1 + 15i along b and −2.2 + 15i along c."]}, "run_times": {"this_property": ["r²SCAN single point with independent-particle optics (6 atoms, 576 k-points, 288-point k-mesh for the optics, 113 bands, k·p interpolation between the k-points): 95 s on 4 vCPUs (Intel Xeon)."]}}